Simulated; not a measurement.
{"formula": "CaCu2Ga2", "space_group": "I4/mmm", "property": "optical response and colour of a metal", "method": {"name": "r²SCAN", "program": "dft", "known_error": "In our tests on 21 metals, its reflectance near 633 nm missed the measured one by 4 percentage points in the median, but by 19 to 28 in copper, TiN and AuAl₂, and in an earlier test by 38 in VN."}, "notes": ["The spectrum is that of independent particles, without local fields or spin–orbit coupling. The free electrons' damping isn't calculated, but taken as 0.1 eV. The transitions between bands are smeared by 0.1 eV, and their lifetimes, which would smooth peaks and dips, are left out.", "A reflectance is a flat surface's at normal incidence, and the colour is that of its mirror reflection in daylight. They and ε are means over polarisations. The film is free-standing and has that mean ε, and the sunlight is AM1.5G. The sphere is far smaller than the wavelength, and a value for a range is a mean over photon energy.", "r²SCAN puts the filled d bands of Cu too high, so any transitions from them begin too low, in a true metal by some tenths of an eV.", "The lowest plasmon is taken as the first energy at which ε₁ rises through zero with an ε₂ under 2, or under 5 if that zero is sharp. The strongest peak of energy loss can lie far higher. Over 8 eV ε₁ often grazes zero, so the plasmon can be many eV wide, and another zero could have counted. Its energy hasn't been tested against measurement."], "values": {"unscreened_plasma_energy_of_free_electrons_eV": 6.6, "least_unscreened_plasma_energy_over_polarisations_eV": 6.46, "polarisation_of_plasmon_and_onset": "none, as they are those of the mean ε", "lowest_plasmon_eV": 13.42, "interband_onset_eV": null, "reflectance_percent": {"450 nm": 57, "550 nm": 67, "633 nm": 66, "650 nm": 66}, "permittivity_at_633_nm": {"ε1": -10, "ε2": 13}, "interband_ε2": {"0.5 eV": 49, "0.75 eV": 33, "1 eV": 23, "1.25 eV": 16, "1.5 eV": 16, "2 eV": 12, "3 eV": 5.8, "5 eV": 7.2}, "plasmonic_quality_−ε1/ε2_at_633_nm": 0.81, "colour_CIELAB": {"L*": 86, "a*": -4, "b*": 8, "C*": 9}, "sunlight_absorbed_by_an_opaque_piece_percent": 28, "daylight_through_a_10_nm_film_percent": 35, "width_of_hyperbolic_range_eV": 0.0, "absorption_of_a_small_sphere_in_water_um2_per_um3": {"400 to 700 nm": 31, "700 to 1350 nm": 4.3}, "mean_interband_ε2_from_800_to_2500_nm": 25}, "structure": {"cell": {"a": 4.227, "c": 9.855}, "sites": [["Ca", "2a", 0, 0, 0], ["Cu", "4d", 0, 0.5, 0.25], ["Ga", "4e", 0, 0, 0.3704]], "relaxed_in": "r²SCAN", "starting_structure": "a calculated one from the Alexandria database"}, "ground_state": {"method": "r²SCAN", "program": "dft", "energy_above_hull_meV_per_atom": 28, "magnetic_order": "none"}, "notes_on_the_results": {"notes": ["The free electrons' plasma energy is 6.60 eV (6.5 across c and 6.9 along c). The mean ε₁ first rises through zero at 3.70 eV, but with an ε₂ of 6.7 that is too damped to count as a plasmon. The lowest zero that is sharp, or has little loss, is the plasmon at 13.42 eV.", "Up to 8 eV, the mean ε₂ of the transitions between bands has a local peak of 8.3 at 4.1 eV. It is already over 1 at 0.3 eV, the lowest energy that is looked at, so no onset is given. A clear window, in which it stays under 1 just above the plasmon, is looked for only where the plasmon lies under 5 eV.", "At 633 nm, by axis, ε is −7.1 + 13i across c and −17 + 12i along c. Depending on the polarisation, it reflects 60% across c and 78% along c, a contrast of 17 points by the unrounded values.", "Between 0.5 and 5 eV, a small sphere of it in water absorbs with its most prominent peak at 2.94 eV, where its cross-section for each volume is 72 μm² per μm³ and ε is −3.5 + 2.3i for the polarisation that absorbs most. The sphere's plasmon needs ε₁ near −3.5 and a small ε₂.", "From 3.89 eV to 4.21 eV, ε₁ is negative for one polarisation and positive for another, and that is the widest of several such stretches. But to count as hyperbolic it has to be larger in size than ε₂ in both, and no such range is 0.05 eV wide. Within that stretch it comes nearest at 4.10 eV, where ε is −1.3 + 8.8i across c and 1.1 + 7.6i along c."]}, "run_times": {"this_property": ["r²SCAN single point with independent-particle optics (5 atoms, 600 k-points, 71 bands, k·p interpolation between the k-points): 37 s on 4 vCPUs (AMD EPYC)."]}}